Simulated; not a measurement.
{"formula": "TiAuAl", "space_group": "P6_3/mmc", "property": "vacancy", "of": {"defect": "Au vacancy", "charge": 0}, "method": {"name": "r²SCAN supercell, relaxed in a fixed cell", "program": "dft", "known_error": "In 25 pure metals the vacancy's energy was 0.3 eV from the measured one on average and up to 1.1 eV off; no alloy or metallic compound was checked, and of magnetic compounds only two oxides, whose O vacancies were 0.3 and 0.9 eV too high."}, "notes": ["It is in an antiferromagnetic supercell of 48 atoms that repeats every 9.6 Å.", "In the compound the chemical potential of Au is at most its element's, and wherever it is lower, the vacancy costs less by as much.", "The values leave out spin–orbit coupling.", "The remaining notes are on the crystal's structure and ground state.", "r²SCAN can give a metal moments that are too large, or that the real one lacks, and can choose the wrong order."], "caution": "The crystal's structure or ground state is in some doubt; see the notes after the results.", "values": {"formation_energy_with_its_atom_put_in_its_element_eV": 2.38, "the_same_with_no_atom_moved_eV": 2.8, "element_as": "fcc Au (space group Fm-3m)", "change_of_net_moment_muB": 0.1}, "structure": {"cell": {"a": 4.406, "c": 5.844}, "sites": [["Ti", "2a", 0, 0, 0], ["Au", "2c", "1/3", "2/3", 0.25], ["Al", "2d", "1/3", "2/3", 0.75]], "relaxed_in": "r²SCAN", "starting_structure": "a calculated one from the Materials Project"}, "ground_state": {"method": "r²SCAN", "program": "dft", "energy_above_hull_meV_per_atom": 0, "magnetic_order": "antiferromagnetic"}, "notes_on_the_results": {"notes": ["Relaxing moves the nearest atoms: 5 Al by between 0.23 Å inwards and 0.20 Å outwards; 6 Ti by 0.01 Å outwards on average.", "A learned potential (PET-OMat) gave DFT its first guess, and found no other low minimum by pushing the atoms around this vacancy.", "The remaining notes are on the crystal's structure and ground state.", "A non-collinear magnetic order, of which none was calculated, is likely to be lower."]}, "run_times": {"this_property": ["The learned potential PET-OMat, relaxations of a supercell with a vacancy (47 atoms, 1 defect position): 27 s on 16 vCPUs (AMD EPYC).", "r²SCAN relaxation in a fixed cell, 2 runs (3×3×3 k-mesh, spin-polarised, 4 steps): 67 s (48 atoms) and 73 s (47 atoms) on 16 vCPUs (AMD EPYC).", "r²SCAN single point, 3 runs (spin-polarised): from 23 s (12 atoms, 768 k-points) to 2.9 min (47 atoms, 192 k-points) on 16 vCPUs (AMD EPYC), summing to 4.1 min.", "r²SCAN single point (12 atoms, 108 k-points, spin-polarised): 19 s on 4 vCPUs (AMD EPYC).", "Together these used 1.9 vCPU-hours.", "Its runs, timed or not, include those on the perfect crystal, but not any shared ones behind its element's energy."]}}